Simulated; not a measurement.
{"material": "YCu₂ on GaN(10-10)", "family": "contacts to nitride semiconductors", "design": {"semiconductor": "GaN", "face": "(10-10)", "contact": "YCu2"}, "name": "YCu₂ on GaN(10-10)", "semiconductor": "GaN", "semiconductor_face": "(10-10)", "contact": "YCu2", "contact_structure": "relaxed from COD 2310298", "contact_space_group": "Imma", "spin": "none, so any magnetic order is left out", "terminating_element": null, "segregated_element": null, "method": "Periodic cells of alternating semiconductor and contact, each with two interfaces and its own orientation of the contact, which takes the strain. The learned potential PET-MAD chose each cell's endings and arrangement. Our DFT code then relaxed all but the semiconductor's middle in r²SCAN (PAW, 480 eV). A barrier joins r²SCAN's Fermi level to the bulk's HSE06 band edges through the electrostatic potential in that middle, with spin–orbit coupling in the valence edge. It and the interface energy are means of the cell's two interfaces. The interface energy is against the bulk semiconductor and the strained contact, whose strain energy is the learned potential's, at the chemical potentials given, which are in the middle of any range that is left free, and against the pure element for any added atoms. That with no reservoir has each cell at the potentials that favour it least, of those that the two crystals allow. A relaxation has settled once its forces are under 0.12 eV/Å and the next step promises under 0.03 eV, or once they are under 0.35 eV/Å and two steps have gained under 0.03 eV.", "check_against_measurements": {"summary": "This method failed its comparison with measurements on such contacts. Against published electron barriers of 13 contacts on GaN and AlN, it was 1.16 eV off (root mean square), though studies of n-type and p-type layers differ by more than that among themselves. Within one study, the difference between two contacts was 1.00 eV off, which is worse than the 0.42 eV of predicting none. AlGaN₂, BN, most compounds and interface energies are unchecked. That comparison came before the search was made to favour stoichiometric faces, and a rerun of most of its cases was still worse than predicting none. The calculated gaps of GaN and AlN are 3.15 and 5.61 eV, against a measured 3.43 (Liu et al., MRS Proceedings) and 6.02 (Physical Review B 82, 075208, 2010). So these values are this method's, and aren't known to be a real contact's.", "properties": {}}, "notes": ["with one cell, the barrier is that of the arrangement found, and another search could give a different one", "every interface is clean and at 0 K; the search lets the outer 3 to 4 Å of each crystal mix, which for a reactive metal can take up most or all of the contact, as that may be only 11 Å thick", "the search is short and can miss the lowest arrangement, and the barriers have no image lowering or band bending", "the k-mesh is shifted to leave out the zone's centre, so states at a band's very edge aren't sampled; a negative barrier means that the Fermi level lies in the band, and its size is rough", "VASP supplied the band edges' small steps from the k-mesh to the true extrema, and the spin–orbit shift", "in choosing the cells, any more or less N than a stoichiometric face has was priced at whichever end of the semiconductor's range of chemical potentials favours it least"], "electron_barrier_eV": 0.85, "hole_barrier_eV": 2.31, "hse06_band_gap_eV": 3.15, "interface_energy_J_per_m2": 0.11, "interface_energy_with_no_reservoir_J_per_m2": 0.56, "values_are": "means over the cells", "cells_without_a_result": 0, "barrier_standard_error_eV": 0.33, "barrier_standard_error_is": "from the difference between a cell's two interfaces", "chemical_potentials_against_the_elements_eV": {"Ga": -0.65, "N": -0.65, "Y": -0.39, "Cu": -0.19}, "cells": [{"contact_face": "(011)", "contact_strains_percent": [4.2, -0.4], "area_angstrom2": 66.2, "formula": "Cu29Ga64N67Y19", "electron_barrier_eV": 0.85, "hole_barrier_eV": 2.31, "interface_energy_J_per_m2": 0.11, "rough_electron_barriers_at_the_semiconductors_upper_and_lower_faces_from_the_field_in_its_middle_eV": [0.52, 1.18], "k_mesh": [4, 4, 1], "largest_force_eV_per_angstrom": 0.091, "relaxation_settled": true, "thickest_mixed_layer_angstrom": 0.4, "contact_atoms": 48, "contact_atoms_over_3.6_angstrom_from_the_semiconductors": 29, "structure_from_the_learned_potential": {"lattice_angstrom": [[6.377, 5.194, 0.0], [-6.377, 5.194, 0.0], [-0.343, -4.398, 36.18]], "species": ["Cu", "Cu", "Cu", "Cu", "Cu", "Cu", "Y", "Y", "Y", "Cu", "Cu", "N", "Y", "N", "Y", "Y", "Ga", "N", "Ga", "Ga", "Ga", "N", "N", "N", "N", "N", "N", "N", "Ga", "Ga", "Ga", "Ga", "Ga", "Ga", "Ga", "Ga", "N", "N", "N", "N", "N", "N", "N", "N", "Ga", "Ga", "Ga", "Ga", "Ga", "N", "Ga", "N", "Ga", "N", "Ga", "N", "Ga", "N", "Ga", "N", "Ga", "N", "Ga", "N", "Ga", "N", "Ga", "N", "Ga", "N", "Ga", "N", "Ga", "N", "Ga", "N", "Ga", "N", "Ga", "N", "Ga", "N", "Ga", "N", "Ga", "N", "Ga", "N", "Ga", "N", "Ga", "N", "Ga", "N", "Ga", "N", "Ga", "N", "Ga", "N", "Ga", "N", "Ga", "N", "Ga", "N", "Ga", "N", "Ga", "N", "Ga", "N", "Ga", "Ga", "Ga", "Ga", "N", "N", "N", "N", "N", "N", "N", "N", "Ga", "Ga", "Ga", "Ga", "Ga", "Ga", "Ga", "Ga", "N", "N", "N", "N", "N", "N", "N", "Ga", "Ga", "Ga", "Ga", "N", "Y", "Y", "Y", "Y", "N", "Cu", "Cu", "Cu", "Y", "Cu", "Y", "Cu", "Cu", "Y", "Cu", "Cu", "Cu", "Cu", "Cu", "Cu", "Cu", "Cu", "Cu", "Y", "Y", "Y", "Y", "Y", "Y", "Cu", "Cu", "Cu", "Cu", "Cu", "Cu"], "cartesian_positions_angstrom": [[1.64, 2.534, -15.091], [-0.509, 7.495, -14.894], [-2.6, 2.279, -14.825], [1.635, 8.569, -14.501], [3.83, 3.379, -14.255], [-0.558, 3.395, -14.221], [1.617, 5.542, -14.202], [-2.942, 5.549, -13.73], [-0.148, 0.387, -13.74], [3.861, 4.944, -12.444], [-0.548, 4.958, -12.388], [-4.743, 5.803, -12.266], [1.682, 2.885, -12.158], [1.615, 5.673, -12.005], [-0.259, 7.686, -11.848], [3.374, 7.625, -11.816], [-4.778, 5.195, -10.334], [1.587, 8.372, -10.266], [-1.62, 5.156, -10.224], [4.812, 5.162, -10.225], [1.593, 5.207, -10.089], [-1.681, 3.17, -10.094], [-1.523, 8.363, -10.092], [1.596, 3.263, -10.004], [0.027, 0.608, -9.288], [-3.211, 5.8, -9.283], [-0.014, 5.839, -9.208], [3.204, 5.847, -9.213], [-0.043, 2.573, -9.218], [-3.15, 7.764, -9.2], [0.038, 7.79, -9.055], [3.15, 7.799, -9.042], [0.014, 10.41, -7.399], [-3.2, 5.216, -7.392], [-0.01, 5.166, -7.359], [3.2, 5.17, -7.36], [-0.02, 3.213, -7.368], [3.206, 3.216, -7.36], [0.021, 8.451, -7.293], [-3.212, 3.259, -7.283], [-1.601, 5.831, -6.457], [4.79, 5.831, -6.459], [1.594, 5.822, -6.451], [-4.784, 5.845, -6.46], [1.592, 2.603, -6.45], [-1.588, 2.592, -6.415], [-1.598, 7.787, -6.415], [1.592, 7.778, -6.374], [1.595, 5.188, -4.594], [1.594, 3.234, -4.61], [-1.597, 5.197, -4.6], [-1.594, 3.24, -4.595], [4.786, 5.197, -4.601], [-1.594, 8.434, -4.596], [-4.783, 5.206, -4.605], [1.593, 8.442, -4.576], [0.0, 2.599, -3.682], [0.0, 0.642, -3.682], [-3.188, 2.599, -3.682], [3.188, 5.836, -3.682], [3.188, 2.599, -3.682], [-3.188, 5.836, -3.682], [0.0, 7.792, -3.682], [0.0, 5.836, -3.682], [3.188, 5.196, -1.841], [3.188, 3.239, -1.841], [0.0, 5.196, -1.841], [0.0, 3.239, -1.841], [0.0, 0.002, -1.841], [0.0, 8.433, -1.841], [-3.188, 5.196, -1.841], [-3.188, 3.239, -1.841], [1.594, 2.599, -0.92], [-4.783, 5.836, -0.92], [-1.594, 2.599, -0.92], [4.783, 5.836, -0.92], [-1.594, 7.792, -0.92], [-1.594, 5.836, -0.92], [1.594, 7.792, -0.92], [1.594, 5.836, -0.92], [4.783, 5.196, 0.92], [-1.594, 8.433, 0.92], [1.594, 5.196, 0.92], [1.594, 3.239, 0.92], [-4.783, 5.196, 0.92], [1.594, 8.433, 0.92], [-1.594, 5.196, 0.92], [-1.594, 3.239, 0.92], [3.188, 2.599, 1.841], [-3.188, 5.836, 1.841], [0.0, 2.599, 1.841], [0.0, 0.642, 1.841], [0.0, 7.792, 1.841], [0.0, 5.836, 1.841], [-3.188, 2.599, 1.841], [3.188, 5.836, 1.841], [0.0, 0.002, 3.682], [0.0, 8.433, 3.682], [3.188, 5.196, 3.682], [3.188, 3.239, 3.682], [-3.188, 5.196, 3.682], [-3.188, 3.239, 3.682], [0.0, 5.196, 3.682], [0.0, 3.239, 3.682], [-1.593, 7.796, 4.597], [-1.592, 5.84, 4.602], [1.595, 2.603, 4.596], [-4.783, 5.841, 4.597], [1.594, 7.795, 4.594], [1.594, 5.837, 4.607], [-1.594, 2.602, 4.592], [4.778, 5.838, 4.601], [-4.777, 5.194, 6.404], [4.772, 5.187, 6.408], [-1.592, 5.193, 6.411], [1.597, 5.186, 6.417], [-1.596, 3.24, 6.45], [1.596, 8.434, 6.455], [1.595, 3.236, 6.464], [-1.588, 8.429, 6.465], [-0.008, 0.657, 7.308], [-3.184, 5.835, 7.332], [0.006, 5.845, 7.348], [3.182, 5.829, 7.358], [3.19, 7.783, 7.363], [-0.008, 2.614, 7.371], [0.01, 7.801, 7.382], [-3.183, 7.792, 7.381], [-0.003, 10.376, 9.066], [-3.182, 5.132, 9.1], [-0.001, 5.209, 9.127], [3.189, 5.183, 9.147], [-3.177, 3.181, 9.22], [3.194, 3.234, 9.249], [-0.02, 3.245, 9.259], [0.026, 8.418, 9.275], [-4.782, 5.806, 10.081], [-1.626, 5.775, 10.173], [4.799, 5.733, 10.202], [1.579, 2.61, 10.211], [-1.581, 7.818, 10.275], [-1.601, 2.571, 10.278], [1.638, 7.835, 10.278], [1.586, 5.804, 10.322], [0.091, 10.263, 11.86], [-3.292, 5.691, 11.949], [-0.155, 5.055, 11.945], [3.213, 5.214, 12.044], [1.809, 8.734, 12.04], [-2.554, 3.073, 12.472], [1.471, 2.837, 12.673], [-1.21, 7.908, 12.746], [1.471, 8.046, 14.168], [1.282, 4.763, 14.338], [-0.726, 2.493, 14.447], [5.523, 4.647, 14.502], [-2.625, 4.672, 14.615], [-3.048, 8.001, 14.712], [-0.762, 6.207, 14.586], [-4.965, 5.781, 14.918], [3.411, 5.83, 15.054], [1.265, 2.748, 16.46], [-0.793, 8.035, 16.361], [-2.927, 2.778, 16.326], [1.343, 8.938, 17.131], [-0.861, 3.71, 17.224], [3.41, 3.829, 17.341], [-2.929, 5.821, 17.281], [1.166, 5.849, 17.051], [5.601, 5.788, 17.245], [1.274, 2.989, 19.177], [-0.854, 8.121, 19.26], [-2.956, 2.846, 19.216], [3.364, 4.998, 19.605], [-5.051, 5.091, 19.255], [-0.82, 5.017, 19.448], [-2.89, 6.045, 20.2], [1.263, 6.16, 20.085], [-0.884, 0.836, 20.158]]}, "structure_relaxed_in_r2scan": {"lattice_angstrom": [[6.377, 5.194, 0.0], [-6.377, 5.194, 0.0], [-0.319, -4.425, 36.155]], "species": ["Cu", "Cu", "Cu", "Cu", "Cu", "Cu", "Y", "Y", "Y", "Cu", "Cu", "N", "Y", "N", "Y", "Y", "Ga", "N", "Ga", "Ga", "Ga", "N", "N", "N", "N", "N", "N", "N", "Ga", "Ga", "Ga", "Ga", "Ga", "Ga", "Ga", "Ga", "N", "N", "N", "N", "N", "N", "N", "N", "Ga", "Ga", "Ga", "Ga", "Ga", "N", "Ga", "N", "Ga", "N", "Ga", "N", "Ga", "N", "Ga", "N", "Ga", "N", "Ga", "N", "Ga", "N", "Ga", "N", "Ga", "N", "Ga", "N", "Ga", "N", "Ga", "N", "Ga", "N", "Ga", "N", "Ga", "N", "Ga", "N", "Ga", "N", "Ga", "N", "Ga", "N", "Ga", "N", "Ga", "N", "Ga", "N", "Ga", "N", "Ga", "N", "Ga", "N", "Ga", "N", "Ga", "N", "Ga", "N", "Ga", "N", "Ga", "N", "Ga", "Ga", "Ga", "Ga", "N", "N", "N", "N", "N", "N", "N", "N", "Ga", "Ga", "Ga", "Ga", "Ga", "Ga", "Ga", "Ga", "N", "N", "N", "N", "N", "N", "N", "Ga", "Ga", "Ga", "Ga", "N", "Y", "Y", "Y", "Y", "N", "Cu", "Cu", "Cu", "Y", "Cu", "Y", "Cu", "Cu", "Y", "Cu", "Cu", "Cu", "Cu", "Cu", "Cu", "Cu", "Cu", "Cu", "Y", "Y", "Y", "Y", "Y", "Y", "Cu", "Cu", "Cu", "Cu", "Cu", "Cu"], "cartesian_positions_angstrom": [[1.622, 2.531, -15.082], [-0.536, 7.521, -14.86], [-2.578, 2.268, -14.838], [1.646, 8.513, -14.406], [3.793, 3.368, -14.242], [-0.563, 3.397, -14.263], [1.61, 5.523, -14.151], [-2.978, 5.528, -13.748], [-0.148, 0.322, -13.777], [3.897, 4.928, -12.451], [-0.643, 4.911, -12.419], [-4.764, 5.802, -12.233], [1.613, 2.873, -12.16], [1.57, 5.716, -11.966], [-0.189, 7.602, -11.84], [3.4, 7.601, -11.838], [-4.779, 5.196, -10.329], [1.597, 8.38, -10.241], [-1.603, 5.172, -10.226], [4.796, 5.168, -10.228], [1.593, 5.218, -10.078], [-1.676, 3.189, -10.081], [-1.507, 8.381, -10.083], [1.597, 3.27, -10.005], [0.022, 0.616, -9.275], [-3.206, 5.811, -9.272], [-0.009, 5.858, -9.18], [3.199, 5.859, -9.187], [-0.044, 2.578, -9.223], [-3.139, 7.772, -9.221], [0.041, 7.814, -9.057], [3.15, 7.815, -9.058], [0.012, 10.418, -7.406], [-3.198, 5.223, -7.405], [-0.008, 5.178, -7.364], [3.198, 5.179, -7.367], [-0.014, 3.226, -7.355], [3.205, 3.227, -7.355], [0.023, 8.462, -7.277], [-3.209, 3.268, -7.277], [-1.601, 5.839, -6.449], [4.791, 5.839, -6.451], [1.596, 5.829, -6.436], [-4.782, 5.85, -6.454], [1.595, 2.607, -6.458], [-1.587, 2.599, -6.424], [-1.599, 7.794, -6.424], [1.595, 7.784, -6.379], [1.594, 5.186, -4.601], [1.594, 3.234, -4.6], [-1.598, 5.197, -4.61], [-1.594, 3.241, -4.587], [4.786, 5.197, -4.611], [-1.594, 8.436, -4.586], [-4.783, 5.206, -4.615], [1.594, 8.444, -4.565], [0.0, 2.599, -3.682], [0.0, 0.642, -3.682], [-3.188, 2.599, -3.682], [3.188, 5.836, -3.682], [3.188, 2.599, -3.682], [-3.188, 5.836, -3.682], [0.0, 7.792, -3.682], [0.0, 5.836, -3.682], [3.188, 5.196, -1.841], [3.188, 3.239, -1.841], [0.0, 5.196, -1.841], [0.0, 3.239, -1.841], [0.0, 0.002, -1.841], [0.0, 8.433, -1.841], [-3.188, 5.196, -1.841], [-3.188, 3.239, -1.841], [1.594, 2.599, -0.92], [-4.783, 5.836, -0.92], [-1.594, 2.599, -0.92], [4.783, 5.836, -0.92], [-1.594, 7.792, -0.92], [-1.594, 5.836, -0.92], [1.594, 7.792, -0.92], [1.594, 5.836, -0.92], [4.783, 5.196, 0.92], [-1.594, 8.433, 0.92], [1.594, 5.196, 0.92], [1.594, 3.239, 0.92], [-4.783, 5.196, 0.92], [1.594, 8.433, 0.92], [-1.594, 5.196, 0.92], [-1.594, 3.239, 0.92], [3.188, 2.599, 1.841], [-3.188, 5.836, 1.841], [0.0, 2.599, 1.841], [0.0, 0.642, 1.841], [0.0, 7.792, 1.841], [0.0, 5.836, 1.841], [-3.188, 2.599, 1.841], [3.188, 5.836, 1.841], [0.0, 0.002, 3.682], [0.0, 8.433, 3.682], [3.188, 5.196, 3.682], [3.188, 3.239, 3.682], [-3.188, 5.196, 3.682], [-3.188, 3.239, 3.682], [0.0, 5.196, 3.682], [0.0, 3.239, 3.682], [-1.593, 7.798, 4.606], [-1.592, 5.842, 4.591], [1.593, 2.605, 4.609], [-4.783, 5.844, 4.588], [1.593, 7.798, 4.604], [1.594, 5.84, 4.596], [-1.593, 2.604, 4.604], [4.779, 5.841, 4.591], [-4.781, 5.207, 6.413], [4.773, 5.198, 6.416], [-1.592, 5.202, 6.416], [1.597, 5.195, 6.421], [-1.594, 3.25, 6.445], [1.593, 8.447, 6.445], [1.592, 3.244, 6.461], [-1.59, 8.441, 6.453], [-0.01, 0.669, 7.306], [-3.182, 5.851, 7.316], [0.007, 5.86, 7.328], [3.182, 5.848, 7.338], [3.188, 7.801, 7.374], [-0.01, 2.628, 7.404], [0.006, 7.816, 7.392], [-3.183, 7.809, 7.399], [-0.002, 10.388, 9.086], [-3.189, 5.151, 9.1], [0.002, 5.24, 9.127], [3.188, 5.22, 9.15], [-3.184, 3.202, 9.206], [3.203, 3.267, 9.232], [-0.024, 3.277, 9.257], [0.018, 8.428, 9.25], [-4.782, 5.826, 10.057], [-1.623, 5.795, 10.15], [4.802, 5.77, 10.179], [1.595, 2.63, 10.234], [-1.582, 7.826, 10.287], [-1.62, 2.592, 10.307], [1.628, 7.85, 10.278], [1.59, 5.83, 10.276], [0.087, 10.349, 11.904], [-3.261, 5.57, 11.945], [-0.118, 4.936, 11.911], [3.215, 5.059, 12.03], [1.767, 8.76, 12.007], [-2.508, 2.97, 12.576], [1.486, 2.768, 12.648], [-1.292, 7.909, 12.74], [1.419, 7.966, 14.084], [1.328, 4.775, 14.278], [-0.62, 2.541, 14.516], [5.436, 4.597, 14.506], [-2.688, 4.63, 14.642], [-3.144, 7.88, 14.73], [-0.794, 6.111, 14.534], [-5.032, 5.628, 15.076], [3.441, 5.922, 14.897], [1.267, 2.672, 16.552], [-0.788, 7.993, 16.294], [-2.927, 2.781, 16.307], [1.33, 8.956, 17.049], [-0.842, 3.698, 17.258], [3.437, 3.724, 17.325], [-2.898, 5.792, 17.328], [1.271, 5.822, 17.001], [5.515, 5.765, 17.278], [1.308, 2.983, 19.208], [-0.806, 8.053, 19.215], [-2.954, 2.837, 19.215], [3.426, 4.97, 19.527], [-5.066, 5.08, 19.268], [-0.81, 4.985, 19.433], [-2.869, 5.999, 20.222], [1.304, 6.057, 20.048], [-0.885, 0.842, 20.192]]}}], "notes_on_the_results": {"notes": ["the search could add or remove atoms at the chemical potentials given, as if from a reservoir, and the interface energy includes what that gained; had the two crystals been their only source, with pure elements left over, the same cells would give 0.56 J/m², or less if those elements reacted in turn"]}, "run_times": ["structure search with the learned potential PET-MAD (179 atoms): 932 s on 16 vCPUs (AMD EPYC).", "r²SCAN relaxation in our DFT code (179 atoms): 574 s on 16 vCPUs (Intel Xeon).", "r²SCAN single point in our DFT code (179 atoms): 5,065 s on 16 vCPUs (Intel Xeon)."]}